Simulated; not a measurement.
{"formula": "VCrP2", "space_group": "P-3m1", "property": "relaxed structure and formation energy", "method": {"name": "r²SCAN", "program": "dft", "known_error": "On magnetic metals in our tests, it missed measured formation enthalpies by 0.08 eV per atom and volumes by 2% on average. Its competing phases and elements may have used any of our builds. Put on one zero, their energies agreed within 0.13 meV per atom in nine of ten, but about one magnetic run in fifty ended in another state."}, "notes": ["A learned potential took the relaxation's first steps, and DFT finished it. No distortion of lower symmetry was looked for, except any that an order of spins or orbitals brings, so the crystal may be unstable against one.", "The hull is built from a list of measured and predicted phases of these elements, in the same method. Most of those were relaxed by a learned potential and then loosely by DFT, which in a few left the potential's cell as it was.", "In our tests the cohesive energies of 22 transition metals missed by 0.4 eV per atom on average, and a compound carries its elements' errors in proportion.", "The states at the Fermi level are averaged over about 0.1 eV.", "The formation energy is relative to bcc V, antiferromagnetic bcc Cr and black P (measured enthalpies usually start from red P or else from white P, which lies higher).", "r²SCAN puts the magnetic metals Cr, Fe and Co too low in energy beside many of their compounds, so one that has been made can seem unstable, most of all where that element is among its competing phases. In our tests, the formation energies of CoSb, Co₂P, Zr₂Co, HfCo₂, FeGe, FeSi and Cr₃Si lay about 0.1 to 0.2 eV per atom above measured ones, but those of Pt's alloys with Cr or Fe (CrPt₃, FePt, FePt₃ and Fe₃Pt) lay about as far below.", "r²SCAN can give a metal moments that are too large, or that the real one lacks, and can choose the wrong order."], "caution": "Some of these results are doubtful; see the notes after them.", "structure": {"cell": {"a": 3.342, "c": 5.853}, "sites": [["V", "1a", 0, 0, 0], ["Cr", "1b", 0, 0, 0.5], ["P", "2d", "1/3", "2/3", 0.2542]], "relaxed_in": "r²SCAN", "before_relaxation": {"source": "a calculated one from the Alexandria database", "space_group": "P-3m1", "cell": {"a": 3.09, "c": 6.175}, "sites": [["V", "1a", 0, 0, 0], ["Cr", "1b", 0, 0, 0.5], ["P", "2d", "1/3", "2/3", 0.2557]]}}, "values": {"formation_energy_eV_per_atom": -0.745, "energy_above_hull_meV_per_atom": 0, "cohesive_energy_eV_per_atom": 4.48, "band_gap_eV": 0.0, "states_at_fermi_level_per_eV_per_atom": 0.16, "unenhanced_sommerfeld_coefficient_mJ_per_K2_per_mol_of_atoms": 0.37, "density_g_per_cm3": 4.84, "volume_Å3_per_atom": 14.15, "magnetic_order": "antiferromagnetic", "kind_of_order_is_decided_in_this_method": true, "net_moment_μB_per_formula_unit": 0.0, "dimensions_of_bonding": 3, "is_polar": false, "nearest_neighbours_Å": {"Cr–P": 2.41, "V–P": 2.44}, "neighbours": {"V": "6 P at 2.44 Å, 2 Cr at 2.93 Å and 6 V at 3.34 Å [VP₆ octahedron, angles 87 to 93°]", "Cr": "6 P at 2.41 Å and 2 V at 2.93 Å [CrP₆ octahedron]", "P": "3 Cr at 2.41 Å and 3 V at 2.44 Å"}, "shortest_distances_of_other_pairs_Å": {"Cr–Cr": 3.34}, "lowest_mixture_of_other_formulas": [{"formula": "CrP", "space_group": "Pnma", "share_of_atoms": 0.5, "formation_energy_eV_per_atom": -0.571, "structure_is_from": "the Materials Project"}, {"formula": "VP", "space_group": "P6_3/mmc", "share_of_atoms": 0.5, "formation_energy_eV_per_atom": -0.918, "structure_is_from": "the Materials Project"}], "energy_above_that_mixture_meV_per_atom": 0}, "notes_on_the_results": {"notes": ["Through its 6 P, V shares faces with 2 Cr, edges with 6 V, and corners with 12 Cr. Through its 6 P, Cr shares faces with 2 V, edges with 6 Cr, and corners with 12 V.", "Another structure of this formula, one from the Materials Project in space group Pmc2_1, lies 6 meV per atom above the crystal.", "In its magnetic order, a distortion strains the crystal by up to 1.3% and shifts atoms by up to 0.02 Å, which is averaged out in the structure that is given.", "It has no gap, as the valence and conduction bands overlap, by at least 0.39 eV."]}, "run_times": {"relaxation_and_ground_state": ["The learned potential PET-OMat, first guess at the structure, which DFT may not use (4 atoms): 8 s on 4 vCPUs (Intel Xeon).", "r²SCAN single point, 20 runs: from 6 s (4 atoms, 1,125 k-points, light settings) to 17 s (8 atoms, 676 k-points, spin-polarised, light settings) on 4 vCPUs, summing to 3.3 min.", "r²SCAN single point, 17 runs (spin-polarised): from 6 s (8 atoms, 486 k-points, light settings) to 39 s (16 atoms, 384 k-points, light settings) on 16 vCPUs, summing to 4.4 min.", "r²SCAN relaxation (4 atoms, 864 k-points, 6 steps): 12 s on 4 vCPUs (Intel Xeon).", "r²SCAN relaxation, 14 runs: from 6 s (4 atoms, 847 k-points, spin-polarised, 4 steps) to 97 s (16 atoms, 192 k-points, spin-polarised, 15 steps) on 16 vCPUs, summing to 5.7 min.", "r²SCAN single point with band energies, 3 runs (8 atoms, 720 k-points, spin-polarised): from 12 s (bands at 45 k-points) to 23 s (bands at 496 k-points) on 16 vCPUs (AMD EPYC), summing to 48 s.", "Together these used 3.2 vCPU-hours."]}}